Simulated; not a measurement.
{"formula": "LaSc4", "space_group": "I4/m", "property": "magnetic ground state among collinear orders", "method": {"name": "r²SCAN", "program": "dft", "known_error": "On metals with no moment on V to Ni or in an f shell in our tests, it told rightly whether a magnet has a net moment or is an antiferromagnet in 4 of 7, gave moments to 7 of 18 that have no magnetic order, and made weak magnets' moments several times too large. Its competing phases and elements may have used any of our builds. Put on one zero, their energies agreed within 0.13 meV per atom in nine of ten, but about one magnetic run in fifty ended in another state."}, "notes": ["The moments are spins alone, and a site's is that within a sphere whose radius is about 0.4 of its atom's shortest bond."], "caution": "Some of these results are doubtful; see the notes after them.", "structure": {"cell": {"a": 7.385, "c": 4.963}, "sites": [["La", "2a", 0, 0, 0], ["Sc", "8h", 0.1977, 0.4054, 0]], "relaxed_in": "r²SCAN", "starting_structure": "a calculated one from the Alexandria database"}, "values": {"magnetic_order": "antiferromagnetic", "kind_of_order_is_decided_in_this_method": false, "net_moment_μB_per_formula_unit": 0.0, "site_moments_μB": {"Sc": [0.17, -0.17]}, "list_of_orders": [{"order": "the ground state's order (spins opposed in all of the Sc–Sc pairs at 3.31 Å)", "energy_meV_per_magnetic_atom": -1.8}, {"order": "parallel spins (0.2 μB on only half of the Sc)", "energy_meV_per_magnetic_atom": -1.5}, {"order": "parallel spins (0.1 μB on Sc)", "energy_meV_per_magnetic_atom": 0}, {"order": "no moments", "energy_meV_per_magnetic_atom": 0.5}]}, "ground_state": {"method": "r²SCAN", "program": "dft", "energy_above_hull_meV_per_atom": 117}, "notes_on_the_results": {"notes": ["By their coarse meshes of k-points, the list's energies can be several meV off.", "The magnetic order is undecided, since the lowest states are too close to rank with confidence. One of them has a net moment of 0.4 μB per formula unit, and the values are for another. Spins are parallel out to 3.24 Å, and opposed in all of the Sc–Sc pairs at 3.31 Å and in none at 3.38 Å. DFT often gives a metal weak moments that the real one lacks, so this one's may not be real.", "This is the lowest state found from eight collinear starts. The list's distances and energies, per Sc, are from rougher runs with fewer k-points, on the structure relaxed from parallel spins. With the full k-points, and relaxed only where that promised a gain, this state lies 0.3 meV per Sc below parallel spins. Relaxing this order promised next to no gain, so its structure is the one to which the parallel start relaxed."]}}